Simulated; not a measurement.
{"formula": "Zr2Pt9In", "space_group": "P4/mmm", "property": "orbital make-up of the electronic states", "method": {"name": "r²SCAN, with Löwdin's projections of the states", "program": "our DFT code", "known_error": "In our tests on 61 crystals, our DFT code and VASP agreed within 0.05 eV on a centre and 1 point on a share nine times in ten, but another choice of orbitals often changes a share by 10 to 60% of itself, and typically moves a centre by 0.1 eV, or by 0.3 for an early metal's d and 0.7 for a metal's p."}, "notes": ["Our DFT code projects the states on free atoms' orbitals, made orthogonal by Löwdin's method, and our own script averages over energy, so counts and shares are approximate.", "A shell's centre is the mean energy of the middle 80% of its filled states, over all its element's atoms, and its marks are the means around their 10% and 90% points. Its count includes its share of the bonds, so a formally empty shell has one too.", "Energies are from the Fermi level, and states are counted down to −12 eV, or −17 for Zr 4d, In 5s and In 5p. A shell may have gaps between its marks, so its centre is a mean and needn't be a level. Weight in a distant band can pull a mark far out, and the centre too.", "Densities of states are of both spins, and are converged to about 5%, except beside narrow peaks and in dips. Those at the Fermi level are averaged over about 0.1 eV, so beside a steep edge they take in its tail.", "The rest of the states lies in shells that aren't named, such as most elements' outer s, or in no orbital, as between the atoms. Most metals' empty p shells aren't projected on, so their neighbours' counts and shares take in part of that weight.", "These states are calculated without spin–orbit coupling, which would split In 5p and Pt 5d."], "structure": {"cell": {"a": 4.02, "c": 12.051}, "sites": [["Zr", "2g", 0, 0, 0.3311], ["Pt", "1c", 0.5, 0.5, 0], ["Pt", "2e", 0, 0.5, 0.5], ["Pt", "2h", 0.5, 0.5, 0.3342], ["Pt", "4i", 0, 0.5, 0.1699], ["In", "1a", 0, 0, 0]], "relaxed_in": "r²SCAN", "starting_structure": "a calculated one from the Alexandria database"}, "values": {"filled_shells": {"Zr 4d": {"electrons_per_atom": 2.9, "centre_eV": -3.77, "lower_mark_eV": -6.3, "upper_mark_eV": -1.1}, "Pt 5d": {"electrons_per_atom": 9.0, "centre_eV": -3.47, "lower_mark_eV": -5.7, "upper_mark_eV": -1.2}, "In 5s": {"electrons_per_atom": 1.2, "centre_eV": -6.33, "lower_mark_eV": -9.2, "upper_mark_eV": -1.1}, "In 5p": {"electrons_per_atom": 2.1, "centre_eV": -4.76, "lower_mark_eV": -7.6, "upper_mark_eV": -1.4}}, "states_at_the_fermi_level_per_eV_per_atom": 0.34, "mean_states_per_eV_per_atom_in_ranges_from_the_fermi_level": {"−1.5 to 0 eV": 0.74, "−0.3 to 0 eV": 0.54, "0 to 0.3 eV": 0.23, "0 to 1.5 eV": 0.31}, "shares_at_the_fermi_level_percent": {"Pt 5d": 87, "Zr 4d": 4, "In 5p": 2, "the rest": 7}, "states_at_the_fermi_level_per_eV_per_atom_of_its_element": {"Zr 4d": 0.082, "Pt 5d": 0.4, "In 5s": 0.015, "In 5p": 0.063}}, "ground_state": {"method": "r²SCAN", "program": "our DFT code", "energy_above_hull_meV_per_atom": 0, "magnetic_order": "none"}, "notes_on_the_results": {"notes": ["Within 1.5 eV of the Fermi level the density of states, per eV and atom and averaged over about 0.1 eV, is highest (1.38) at the upper end of that range. Within 1.5 eV of the Fermi level it is lowest (0.061) at +0.45 eV."]}, "run_times": {"this_property": ["Our DFT code, r²SCAN single point with density of states (12 atoms, 243 k-points, 1,536-point k-mesh for the density of states): 23 s on 16 vCPUs (AMD EPYC)."]}}